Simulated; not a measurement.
{"formula": "Mn3Co", "space_group": "Immm", "property": "surface energy and work function", "of": {"face": "(0 0 1)", "terminations": ["2 Mn, with MnCo at 2.03 Å beneath it as cut", "MnCo, with 2 Mn at 2.03 Å beneath it as cut"]}, "method": {"name": "r²SCAN on a slab", "program": "dft", "known_error": "In our r²SCAN tests on four faces of Fe and Ni, work functions were 0.25 to 1.0 eV too low, and Fe's mean surface energy matched measurement; other magnets' are untested."}, "notes": ["The slab was started in the crystal's magnetic order, and no other was tried at the face.", "The surface stress is rough: in our test on one face of a metal, it went from 0.8 to 1.9 N/m with the mesh and the thickness.", "The moments are sizes, for each element's outermost atoms, however deep those lie. Each is within a sphere whose radius is about 0.4 of its atom's shortest bond, so a change in that bond at the face changes the value by that alone.", "The cut breaks 31.4 Mn–Co (2.53 to 2.91 Å) and 31.4 Mn–Mn (2.57 to 2.87 Å) bonds per nm², for the two new faces together.", "The slab's two sides differ, so its energy and stress are their means, and any pair of numbers is in the order of the terminations.", "The slab is bare and stoichiometric. A learned potential (PET-OMat) chose its cut and starting positions, from which r²SCAN relaxed it, with its middle held. A reconstruction may have been missed, and no other thickness was tried.", "The remaining notes are on the crystal's structure and ground state.", "r²SCAN puts the magnetic metals Cr, Fe and Co too low in energy beside many of their compounds, so one that has been made can seem unstable, most of all where that element is among its competing phases.", "r²SCAN can give a metal moments that are too large, or that the real one lacks, and can choose the wrong order.", "r²SCAN's large moments on Mn made several metals' volumes over 5% too large in our tests."], "structure": {"cell": {"a": 3.101, "b": 4.113, "c": 8.11}, "sites": [["Mn", "2a", 0, 0, 0], ["Mn", "4j", 0.5, 0, 0.2534], ["Co", "2c", 0.5, 0.5, 0]], "relaxed_in": "r²SCAN", "starting_structure": "a calculated one from the Alexandria database", "slab": {"atoms": 32, "thickness_A": 16.2, "surface_cell": {"a": 5.15, "b": 5.15, "gamma": 106.0}}}, "values": {"mean_surface_energy_J_per_m2": 2.03, "work_function_eV": [4.59, 4.32], "mean_tensile_surface_stress_averaged_over_directions_N_per_m": 0.6, "outer_atoms_move_out_from_slab_middle_A": [{"Mn": {"least": -0.07, "greatest": 0.07}}, {"Co": -0.12, "Mn": 0.07}], "moment_within_spheres_of_topmost_atoms_μB": [{"Mn": 3.79, "Co": 1.64}, {"Mn": 3.91, "Co": 1.72}], "their_moment_within_spheres_in_the_crystal_μB": [{"Mn": 3.49, "Co": 1.64}, {"Mn": 3.46, "Co": 1.64}]}, "ground_state": {"method": "r²SCAN", "program": "dft", "energy_above_hull_meV_per_atom": 46, "magnetic_order": "antiferromagnetic"}, "notes_on_the_results": {"notes": ["The remaining notes are on the crystal's structure and ground state.", "The crystal's relaxation began in space group Pmmn with 8 atoms in the primitive cell, and ended within 0.03 Å of the higher symmetry of space group Immm."]}, "run_times": {"this_property": ["The learned potential PET-OMat, first guess at the structure, which DFT may not use (16 atoms): 8 s on 4 vCPUs (AMD EPYC).", "The learned potential PET-OMat, screening and relaxations of candidate slabs, 3 runs (at most 96 atoms): from 27 s (1 face) to 90 s (11 faces) on 16 vCPUs (Intel Xeon), summing to 2.6 min.", "r²SCAN relaxation in a fixed cell, 4 runs (spin-polarised, cell with vacuum): from 1.8 min (32 atoms, 49 k-points, 4 steps) to 11 min (64 atoms, 24 k-points, 5 steps) on 16 vCPUs (Intel Xeon), summing to 22 min.", "r²SCAN single point, 7 runs (spin-polarised): from 47 s (16 atoms, 968 k-points) to 8.2 min (64 atoms, 54 k-points, cell with vacuum) on 16 vCPUs (Intel Xeon), summing to 27 min.", "Together these used 14 vCPU-hours.", "These runs were for 4 cuts of its faces together."]}}